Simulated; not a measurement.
{"formula": "Pd2MnAl", "space_group": "Fm-3m", "property": "shifts of the vibrations at Γ with pressure", "method": {"name": "harmonic modes at Γ, from force constants by displacements in r²SCAN, in cells with 2% less and more volume, with the shape and atoms relaxed, in the same magnetic order", "program": "The DFT code, with our own scripts for the modes and their slopes", "known_error": "In our only test on a metal, Sb, the slope was nearly twice the measured one, while in 14 insulators without moments, half of 62 measured slopes, all under 10 cm⁻¹ per GPa, were met within 0.4."}, "notes": ["A Grüneisen parameter is −d ln ν/d ln V, and a slope is that times the frequency over the bulk modulus, both at zero pressure and 0 K.", "In our tests, two codes' Grüneisen parameters differed by up to 0.15 for lines above 170 cm⁻¹, and mostly by up to 0.4 for those from 90 to 150, and none under 90 was compared. For a line near 90 cm⁻¹ that pressure softens fast, they were −5.9 and −4.4.", "In our tests on 20 non-magnetic metals in r²SCAN, 1.5 times the k-points along each axis changed the highest line's Grüneisen parameter by 3% or less in 18, and by 10 and 14% in the other two.", "The k-points can move a metal's low modes far: in our tests a denser mesh raised one by half in one metal, and made a large imaginary one real in another.", "The remaining notes are on the crystal's structure and ground state.", "r²SCAN can give a metal moments that are too large, or that the real one lacks, and can choose the wrong order."], "caution": "Some of these results are doubtful; see the notes after them.", "structure": {"cell": {"a": 6.151}, "sites": [["Pd", "8c", 0.25, 0.25, 0.25], ["Mn", "4a", 0, 0, 0], ["Al", "4b", 0.5, 0.5, 0.5]], "relaxed_in": "r²SCAN", "starting_structure": "a calculated one from the Materials Project"}, "values": {"highest_mode_slope_cm-1_per_GPa": 3.6, "highest_mode_gruneisen_parameter": 2.17, "least_gruneisen_parameter_of_modes_from_50_cm-1": 2.13, "modes": [{"frequency_cm-1": 129, "symmetry": "T2g", "allowed_in": "Raman", "gruneisen_parameter": 2.9, "slope_cm-1_per_GPa": 2.4, "kinetic_energy_and_motion": "Pd 100%"}, {"frequency_cm-1": 221, "symmetry": "T1u", "allowed_in": "infrared", "gruneisen_parameter": 2.13, "slope_cm-1_per_GPa": 3.0, "kinetic_energy_and_motion": "Mn 71%, Pd 25%"}, {"frequency_cm-1": 254, "symmetry": "T1u", "allowed_in": "infrared", "gruneisen_parameter": 2.17, "slope_cm-1_per_GPa": 3.6, "kinetic_energy_and_motion": "Al 87%"}], "bulk_modulus_GPa": 154}, "ground_state": {"method": "r²SCAN", "program": "dft", "energy_above_hull_meV_per_atom": 17, "magnetic_order": "ferromagnetic", "kind_of_order_is_decided_in_this_method": false}, "notes_on_the_results": {"notes": ["If it's really a metal, free electrons largely hide the infrared lines.", "A separate calculation of its harmonic spectrum, by frozen waves, found no imaginary mode at its own wavevectors.", "The remaining notes are on the crystal's structure and ground state.", "The magnetic order is undecided, since the lowest states are too close to rank with confidence."]}, "run_times": {"this_property": ["r²SCAN relaxation in a fixed cell, 3 runs (4 atoms, 15×15×15 k-mesh, spin-polarised, 1 step): 7 to 8 s each on 16 vCPUs (AMD EPYC), summing to 22 s.", "r²SCAN finite-difference Γ-point phonons with their ground state, 3 runs (4 atoms, 15×15×15 k-mesh, spin-polarised): 66 to 83 s each on 16 vCPUs (AMD EPYC), summing to 3.8 min.", "Together these used 66 vCPU-minutes."]}}